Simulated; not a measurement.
{"formula": "Ag2CdGeTe2Se2", "space_group": "C2", "property": "point defect", "of": {"defect": "N on Te's site"}, "method": {"name": "r²SCAN+rVV10 supercell at one k-point, searched from several starting structures in PBEsol, corrected for its size, and set against HSE06's band edges", "program": "VASP 6.6.1, with our DFT code for the band edges and the permittivity, and pydefect 0.10.1 for the correction", "known_error": "Twenty-four acceptors' levels were 0.26 eV from measured ones on average, and mostly too deep; formation energies were 0.5 eV off for Schottky and Frenkel pairs, nearly all in halides, and a like calculation of neutral oxygen vacancies was 0.8 eV off."}, "notes": ["Charges from +1 to −1 were calculated, in a supercell of 48 atoms whose images lie 11.5 Å apart. There, at one mean-value k-point, away from Γ, VASP relaxed eight defect structures with PBEsol, and then, with r²SCAN+rVV10, the best at each charge that the defect held. A relaxation stops, often at its first step in the second functional, once it is predicted to gain under 4 meV more in the first or 8 meV in the second, and that gain is counted. One that runs out of steps may have up to 50 meV left. The size correction (after Kumagai and Oba) uses a static permittivity of 11.1 to 12.1 by axis, from our DFT code's perturbation theory with r²SCAN. That functional gives this crystal a direct gap of only 0.35 eV, so the permittivity is a rough one, from a coarse k-mesh that avoids the points of high symmetry.", "N₂ is taken as no richer than at 1000 K and 1 bar, and all else is at 0 K.", "Only the nearest neighbours are listed, so longer bonds may be left out.", "The remaining notes are on the crystal's structure and ground state.", "The ground state's two gaps alone don't show whether spin–orbit coupling has inverted the bands.", "r²SCAN+rVV10 puts Cu's and Ag's filled d levels too high, so such a compound's gap is typically 0.6 to 1.1 eV too narrow, and can close.", "With spin–orbit coupling a gap in r²SCAN+rVV10 is usually too narrow, unless the bands are inverted, so it needn't be nearer the real one than the gap without."], "caution": "Some of these results are doubtful; see the notes after them.", "values": {"host_band_gap_eV": 0.8, "stable_charges": [0, -1], "transition_levels": [{"charges": "0/-1", "above_valence_band_eV": 0.05, "below_conduction_band_eV": 0.74, "kind": "shallow acceptor"}], "formation_energy_with_fermi_level_at_valence_band_top_eV": {"0": 3.62, "-1": 3.68}, "formation_energy_with_fermi_level_in_mid_gap_eV": 3.28, "growth_for_these_energies": {"favours_the_defect": "most", "chemical_potentials_from_elements_at_0_K_eV": {"N": -1.03, "Te": 0.0}, "in_equilibrium_with": ["the phases into which the crystal would decompose, in its place", "N₂ gas at 1000 K and 1 bar", "elemental Te"]}}, "structure": {"cell": {"a": 13.625, "b": 6.096, "c": 6.067, "beta": 115.02}, "sites": [["Ag", "4c", 0.2481, 0, 0.2837], ["Cd", "2a", 0, 0.5347, 0], ["Ge", "2b", 0, 0.0522, 0.5], ["Te", "4c", 0.1307, 0.7986, 0.8459], ["Se", "4c", 0.114, 0.2608, 0.3693]], "relaxed_in": "r²SCAN+rVV10", "starting_structure": "a calculated one from the Open Quantum Materials Database"}, "ground_state": {"method": "r²SCAN+rVV10", "program": "our DFT code", "energy_above_hull_meV_per_atom": 34, "magnetic_order": "none"}, "notes_on_the_results": {"notes": ["Aligned by the mean electrostatic potential, HSE06's valence-band top lies 0.31 eV below r²SCAN+rVV10's, and its conduction-band bottom 0.18 eV above r²SCAN+rVV10's, whose gap is 0.32 eV with the supercell's settings. These values leave out spin–orbit coupling, which narrows the ground state's gap by 0.11 eV. Unless it is said below, a deep level stays put while those edges move, so its depth changes by that edge's shift.", "The level (0/−1) is shallow: no deeper state of its hole was found by a search that began in PBEsol, and a hydrogen-like model with a calculated band mass of 0.52 free-electron masses binds it by roughly 0.054 eV.", "At a charge of −1, it has 1 Ge at 1.82 Å, 2 Ag at 2.21 to 2.24 Å and 1 Cd at 2.22 Å, where Te had 1 Ge at 2.61 Å, 2 Ag at 2.74 to 2.79 Å and 1 Cd at 2.84 Å, and lies 0.4 Å off the site, and 2 Ag atoms have moved 0.7 to 0.9 Å towards the defect's site.", "These energies put the crystal 34 meV per atom above its competing phases of other formulas, so it is taken as level with them, which narrows the chemical potentials' range or fixes them."]}, "run_times": {"this_property": ["Our DFT code, r²SCAN single point, 2 runs (8 atoms): 8 s (48 k-points) and 28 s (180 k-points) on 4 vCPUs (Intel Xeon 6975P-C).", "Our DFT code, r²SCAN single point with band energies, 2 runs (8 atoms, 96 k-points): 15 s (bands at 5 k-points) and 68 s (bands at 185 k-points) on 4 vCPUs (Intel Xeon 6975P-C).", "Our DFT code, HSE06 single point with band energies (8 atoms, 75 k-points, bands at 2 k-points): 2.5 min on 16 vCPUs (AMD EPYC).", "Our DFT code, HSE06 single point (8 atoms, 75 k-points): 2.0 min on 16 vCPUs (AMD EPYC).", "Our DFT code, r²SCAN single point with band energies (8 atoms, 75 k-points, bands at 4 k-points): 16 s on 4 vCPUs (AMD EPYC).", "Our DFT code, r²SCAN DFPT permittivity and Born charges with their ground state (8 atoms, 32 k-points): 2.2 min on 16 vCPUs (AMD EPYC).", "Our DFT code, r²SCAN DFPT Γ-point phonons with their ground state (8 atoms, 32 k-points): 26 s on 16 vCPUs (AMD EPYC).", "pydefect, finite-size charge corrections, 8 runs: 3 s each on 4 vCPUs (AMD EPYC), summing to 24 s.", "Its runs, timed or not, include those on the perfect crystal, and any on an element, but not those behind its hull of competing phases."]}}